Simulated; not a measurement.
{"formula": "YZrCu2", "space_group": "P4/mmm", "property": "optical response and colour of a metal", "method": {"name": "r²SCAN", "program": "dft", "known_error": "In our tests on 21 metals, its reflectance near 633 nm missed the measured one by 4 percentage points in the median, but by 19 to 28 in copper, TiN and AuAl₂, and in an earlier test by 38 in VN."}, "notes": ["The spectrum is that of independent particles, without local fields or spin–orbit coupling. The free electrons' damping isn't calculated, but taken as 0.1 eV. The transitions between bands are smeared by 0.1 eV, and their lifetimes, which would smooth peaks and dips, are left out.", "A reflectance is a flat surface's at normal incidence, and the colour is that of its mirror reflection in daylight. They and ε are means over polarisations. The film is free-standing and has that mean ε, and the sunlight is AM1.5G. The sphere is far smaller than the wavelength, and a value for a range is a mean over photon energy. The dip is the lowest clear local minimum from 390 to 750 nm, and its place is only rough.", "r²SCAN puts the filled d bands of Cu too high, so any transitions from them begin too low, in a true metal by some tenths of an eV. These are the figures of the magnetic order that is given, and can change much with that order. The plasma energy and colour can be far off if the moments are false.", "The lowest plasmon is taken as the first energy at which ε₁ rises through zero with an ε₂ under 2, or under 5 if that zero is sharp. The strongest peak of energy loss can lie far higher. Over 8 eV ε₁ often grazes zero, so the plasmon can be many eV wide, and another zero could have counted. Its energy hasn't been tested against measurement."], "caution": "The crystal's structure or ground state is in some doubt; see the notes after the results.", "structure": {"cell": {"a": 3.356, "c": 6.749}, "sites": [["Y", "1a", 0, 0, 0], ["Zr", "1b", 0, 0, 0.5], ["Cu", "2h", 0.5, 0.5, 0.2851]], "relaxed_in": "r²SCAN", "starting_structure": "a calculated one from the Alexandria database"}, "values": {"unscreened_plasma_energy_of_free_electrons_eV": 3.69, "least_unscreened_plasma_energy_over_polarisations_eV": 2.74, "polarisation_of_plasmon_and_onset": "across c", "lowest_plasmon_eV": 12.8, "interband_onset_eV": null, "reflectance_percent": {"450 nm": 41, "550 nm": 46, "633 nm": 49, "650 nm": 49}, "permittivity_at_633_nm": {"ε1": -1.3, "ε2": 14}, "dip_in_reflectance": {"wavelength_nm": 400, "reflectance_percent": 33}, "interband_ε2": {"0.5 eV": 50, "0.75 eV": 49, "1 eV": 38, "1.25 eV": 22, "1.5 eV": 15, "2 eV": 13, "3 eV": 7.6, "5 eV": 9.0}, "plasmonic_quality_−ε1/ε2_at_633_nm": 0.09, "colour_CIELAB": {"L*": 74, "a*": 0, "b*": 6, "C*": 6}, "sunlight_absorbed_by_an_opaque_piece_percent": 44, "daylight_through_a_10_nm_film_percent": 36, "width_of_hyperbolic_range_eV": 0.0, "absorption_of_a_small_sphere_in_water_um2_per_um3": {"400 to 700 nm": 22, "700 to 1350 nm": 7.3}, "mean_interband_ε2_from_800_to_2500_nm": 34}, "ground_state": {"method": "r²SCAN", "program": "dft", "energy_above_hull_meV_per_atom": 53, "magnetic_order": "antiferromagnetic", "kind_of_order_is_decided_in_this_method": false}, "notes_on_the_results": {"notes": ["The free electrons' plasma energy is 3.69 eV (4.1 across c and 2.7 along c). The plasmon is given for light polarised across c, where the crystal conducts best. That polarisation's ε₁ first rises through zero at 2.85 eV, but with an ε₂ of 8.3 that is too damped to count as a plasmon. The lowest zero that is sharp, or has little loss, is the plasmon at 12.80 eV.", "Up to 8 eV, the mean ε₂ of the transitions between bands has a local peak of 10 at 4.4 eV. For light polarised across c, the ε₂ of the transitions between bands is already over 1 at 0.3 eV, the lowest energy that is looked at, so no onset is given. A clear window, in which it stays under 1 just above the plasmon, is looked for only where the plasmon lies under 5 eV.", "At 633 nm, depending on the polarisation, it reflects 50% across c and 47% along c, a contrast of 3 points.", "Between 0.5 and 5 eV, a small sphere of it in water absorbs with its most prominent peak at 2.88 eV, where its cross-section for each volume is 30 μm² per μm³ and ε is 0.22 + 8.1i for the polarisation that absorbs most. By 5 eV that cross-section has risen further, to 52. The sphere's plasmon needs ε₁ near −3.5 and a small ε₂.", "From 2.16 eV to 2.85 eV, ε₁ is negative for one polarisation and positive for another, and that is the widest of several such stretches. But to count as hyperbolic it has to be larger in size than ε₂ in both, and no such range is 0.05 eV wide. Within that stretch it comes nearest at 2.59 eV, where ε is −0.89 + 10i across c and 0.87 + 10i along c.", "The remaining notes are on the crystal's structure and ground state.", "The magnetic order is undecided, since the lowest states are too close to rank with confidence. DFT often gives a metal weak moments that the real one lacks, so this one's may not be real."]}, "run_times": {"this_property": ["r²SCAN single point with independent-particle optics (8 atoms, 1,452 k-points, 363-point k-mesh for the optics, 129 bands, k·p interpolation between the k-points, spin-polarised): 68 s on 16 vCPUs (AMD EPYC)."]}}